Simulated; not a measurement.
{"formula": "Sr3Co2O6", "space_group": "C2/m", "property": "orbital make-up of the electronic states", "method": {"name": "r²SCAN+U (U = 2.3 eV on Co), with Löwdin's projections of the states", "program": "our DFT code", "known_error": "In our tests on eleven compounds of Cr to Ni, VASP's U, which acts on other orbitals than our DFT code's, gave the d states 1 to 9 points more of the valence edge, in one made the lowest empty state another band's, and moved the d states' centre up by up to 0.4 eV and the anion's p down by up to 0.6 in the five where those were compared, while another choice of orbitals often changes a share by 10 to 60% of itself."}, "notes": ["Our DFT code projects the states on free atoms' orbitals, made orthogonal by Löwdin's method, and our own script averages over energy, so counts and shares are approximate.", "A shell's centre is the mean energy of the middle 80% of its filled states, over all its element's atoms, and its marks are the means around their 10% and 90% points. Its count includes its share of the bonds, so a formally empty shell has one too.", "What a shell has below the lowest energy that is counted, as in the 2s bands of N, O and F, is left out, so its count can be short.", "Energies are from the valence-band top, and states are counted down to −12 eV. A shell may have gaps between its marks, so its centre is a mean and needn't be a level. Weight in a distant band can pull a mark far out, and the centre too.", "The U lowers the filled states of the shell that it acts on and raises the empty ones, so these figures depend on its size.", "The shares of the highest filled and the lowest empty state are means over any states that are degenerate with them. Those within 0.3 eV can differ, since a flatter band nearby can outweigh that state.", "The rest of the states lies in shells that aren't named, such as most elements' outer s, or in no orbital, as between the atoms. Most metals' empty p shells aren't projected on, so their neighbours' counts and shares take in part of that weight.", "The empty d shell of Sr is projected on for the shares, and not for the counts.", "The d shell of Sr is wide enough to take in part of the neighbours' states, so its weight in the filled states can be too high.", "The remaining notes are on the crystal's structure and ground state.", "In our tests on oxides, the gap in r²SCAN with a U missed measured ones by 0.5 eV on average, and was about as often too wide as too narrow.", "r²SCAN+U can choose the wrong magnetic order, or give one to a crystal that really has none.", "With a U, an order of the d orbitals can distort a crystal far more than it really does."], "caution": "The crystal's structure or ground state is in some doubt; see the notes after the results.", "values": {"filled_shells": {"Co 3d": {"electrons_per_atom": 6.9, "centre_eV": -4.72, "lower_mark_eV": -6.7, "upper_mark_eV": -1.1}, "O 2p": {"electrons_per_atom": 5.2, "centre_eV": -2.39, "lower_mark_eV": -4.9, "upper_mark_eV": -0.8}}, "shares_within_0.3_eV_of_the_valence_band_top_percent": {"O 2p": 65, "Co 3d": 28, "Sr 4d": 1, "the rest": 5}, "shares_within_0.3_eV_of_the_conduction_band_bottom_percent": {"Co 3d": 71, "O 2p": 23, "Sr 4d": 2, "the rest": 4}, "shares_of_the_highest_filled_state_percent": {"O 2p": 60, "Co 3d": 34, "Sr 4d": 1, "the rest": 5}, "shares_of_the_lowest_empty_state_percent": {"Co 3d": 72, "O 2p": 20, "Sr 4d": 3, "the rest": 6}}, "structure": {"cell": {"a": 20.342, "b": 4.006, "c": 3.732, "beta": 99.93}, "sites": [["Sr", "2a", 0, 0, 0], ["Sr", "4i", 0.1805, 0, 0.1768], ["Co", "4i", 0.3975, 0, 0.4116], ["O", "4i", 0.0884, 0, 0.5871], ["O", "4i", 0.3037, 0, 0.2939], ["O", "4i", 0.4197, 0, 0.9202]], "relaxed_in": "r²SCAN+U (U = 2.3 eV on Co)", "starting_structure": "a calculated one from the Alexandria database"}, "ground_state": {"method": "r²SCAN+U", "program": "our DFT code", "energy_above_hull_meV_per_atom": 26, "magnetic_order": "antiferromagnetic"}, "notes_on_the_results": {"notes": ["The remaining notes are on the crystal's structure and ground state.", "The crystal's relaxation began in space group I4/mmm with 11 atoms in the primitive cell, and didn't keep that symmetry.", "The crystal lies 26 meV per atom above another structure of this formula, one from the Materials Project in space group R-3c.", "The electrons with a U may settle in several states, and this is the lowest that a search found in this cell."]}, "run_times": {"this_property": ["Our DFT code, r²SCAN+U single point with density of states, 2 runs (22 atoms, 196 k-points, 1,568-point k-mesh for the density of states, spin-polarised): 6.8 to 9.2 min each on 16 vCPUs (Intel Xeon).", "Of these, the runs added for the analysis of the shells (methods run: r²SCAN+U) used 2.5 vCPU-hours.", "Of these, the runs added for the analysis of the band edges (methods run: r²SCAN+U) used 1.8 vCPU-hours.", "A calculation may also rest on runs that weren't added for it."]}}